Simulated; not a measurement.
{"formula": "PbGa2Br2Cl2", "space_group": "C2/m", "property": "relaxed structure and formation energy", "method": {"name": "r²SCAN+rVV10", "program": "dft", "known_error": "On layered crystals in our tests, it missed measured formation enthalpies by 0.08 eV per atom and volumes by 1.9% on average. Its competing phases and elements may have used any of our builds. Put on one zero, their energies agreed within 0.13 meV per atom in nine of ten, but about one magnetic run in fifty ended in another state."}, "notes": ["A learned potential took the relaxation's first steps, and DFT finished it. No distortion of lower symmetry was looked for, except any that an order of spins or orbitals brings, so the crystal may be unstable against one.", "The values with spin–orbit coupling rest on a further run, with no atom moved. All the others leave it out. In our tests on four compounds of Pb, formation energies lay 0.12 eV per atom below measured enthalpies on average without the coupling, and 0.03 below with it.", "The hull is built from a list of measured and predicted phases of these elements, in the same method. Most of those were relaxed by a learned potential and then loosely by DFT, which in a few left the potential's cell as it was.", "Without spin–orbit coupling, which lowers free atoms of Tl, Pb, Bi and Po, the cohesive energy is too high.", "The formation energy is relative to fcc Pb, α-Ga, solid Br₂ and Cl₂ molecules.", "Our list of phases has no other structure of this formula, so none was compared.", "Without spin–orbit coupling, the gap in r²SCAN+rVV10 of a halide of Tl or Pb is typically about 10% too narrow.", "With spin–orbit coupling a gap in r²SCAN+rVV10 is usually too narrow, so it needn't be nearer the real one than the gap without."], "values": {"formation_energy_eV_per_atom": -0.851, "energy_above_hull_meV_per_atom": 149, "cohesive_energy_eV_per_atom": 2.96, "band_gap_eV": 2.26, "gap_is_direct": false, "least_direct_gap_eV": 2.39, "density_g_per_cm3": 4.51, "volume_Å3_per_atom": 30.36, "magnetic_order": "none", "formation_energy_with_spin_orbit_eV_per_atom": -0.808, "band_gap_with_spin_orbit_eV": 2.07, "least_direct_gap_with_spin_orbit_eV": 2.17, "dimensions_of_bonding": 2, "is_polar": false, "nearest_neighbours_Å": {"Pb–Cl": 2.88, "Ga–Br": 2.91}, "neighbours": {"Pb": "4 Cl at 2.88 Å and 2 Br at 3.02 Å [PbCl₄Br₂ octahedron, angles 85 to 95°]", "Ga": "3 Br (2 at 2.91 and 1 at 3.04 Å) [GaBr₃ trigonal pyramid]", "Br": "3 Ga (2 at 2.91 and 1 at 3.04 Å) and 1 Pb at 3.02 Å", "Cl": "2 Pb at 2.88 Å (92° apart)"}, "shortest_distances_of_other_pairs_Å": {"Ga–Cl": 3.32, "Ga–Ga": 3.54, "Pb–Ga": 3.99}, "lowest_mixture_of_other_formulas": [{"formula": "PbBrCl", "space_group": "Pnma", "share_of_atoms": 0.429, "formation_energy_eV_per_atom": -1.278, "structure_is_from": "the Materials Project"}, {"formula": "Ga2Br3Cl", "space_group": "Cc", "share_of_atoms": 0.286, "formation_energy_eV_per_atom": -0.957, "structure_is_from": "our own calculations"}, {"formula": "GaCl2", "space_group": "C2/m", "share_of_atoms": 0.143, "formation_energy_eV_per_atom": -1.258, "structure_is_by_analogy": true}, {"formula": "Ga", "share_of_atoms": 0.143}], "energy_above_that_mixture_meV_per_atom": 149}, "structure": {"cell": {"a": 14.47, "b": 4.152, "c": 7.695, "beta": 113.13}, "sites": [["Pb", "2a", 0, 0, 0], ["Ga", "4i", 0.1316, 0, 0.5626], ["Br", "4i", 0.2195, 0, 0.2622], ["Cl", "4i", 0.479, 0, 0.2412]], "relaxed_in": "r²SCAN+rVV10", "before_relaxation": {"source": "a calculated one from the Alexandria database", "space_group": "C2/m", "cell": {"a": 14.854, "b": 4.212, "c": 7.956, "beta": 113.72}, "sites": [["Pb", "2a", 0, 0, 0], ["Ga", "4i", 0.1341, 0, 0.5602], ["Br", "4i", 0.2172, 0, 0.2674], ["Cl", "4i", 0.4795, 0, 0.2362]]}}, "notes_on_the_results": {"notes": ["Through its 2 Br and 4 Cl, Pb shares edges with 2 Pb, and corners with 6 Ga. Through its 3 Br, Ga shares edges with 2 Ga, and corners with 3 Pb and 2 Ga (Ga–Br–Ga 91°).", "The strongest bonds, judged by their lengths, form layers, and the shortest contact between those is Ga–Cl at 3.32 Å.", "The GaCl₂ in the mixture lies 30 meV per atom below a measured form, which is in space group Pnna (COD 2107309).", "No moments survive from a start with parallel spins.", "The band gap is indirect, from a point near k = (0, 0.13, 0.5) to Γ. The least direct gap lies at a point near k = (0.21, 0, 0.21). Here k is in the reciprocal axes of the conventional cell."]}, "run_times": {"relaxation_and_ground_state": ["The learned potential PET-MAD, first guess at the structure, which DFT may not use (7 atoms): 10 s on 4 vCPUs (AMD EPYC).", "r²SCAN+rVV10 single point, 2 runs (7 atoms): 7 s (36 k-points) and 10 s (48 k-points, spin-polarised) on 4 vCPUs (Intel Xeon).", "r²SCAN+rVV10 relaxation (7 atoms, 48 k-points, 9 steps): 21 s on 4 vCPUs (Intel Xeon).", "r²SCAN+rVV10 relaxation (7 atoms, 200 k-points, 3 steps): 10 s on 16 vCPUs (Intel Xeon).", "r²SCAN+rVV10 single point with band energies, 3 runs (7 atoms, 48 k-points): from 7 s (bands at 11 k-points) to 23 s (bands at 87 k-points) on 4 vCPUs (Intel Xeon), summing to 40 s.", "r²SCAN+rVV10+SOC single point with band energies, 2 runs (7 atoms, 36 k-points): 11 s (with a search for the band edges over many further k-points) and 21 s (bands at 14 k-points) on 16 vCPUs (Intel Xeon).", "Together these used 17 vCPU-minutes."]}}